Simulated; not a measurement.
{"property": "binding of a point defect to a dislocation", "host": "Si", "host_structure": "diamond-cubic", "dislocation": "Lomer edge dislocation", "burgers_vector": "1/2⟨110⟩, 3.85 Å long", "line": "⟨110⟩", "glide_plane": "{001}", "form": "5/7 ring (rings as seen along the line)", "defect": "interstitial Ni", "series": ["Interstitials at the Lomer edge dislocation in Si, by defect", "Interstitial Ni at the dislocations of Si, by dislocation", "Interstitial Ni at the Lomer edge dislocation in diamond-cubic elements, by host"], "definition": "The defect's energy in the perfect crystal less that at its best place found at the core, each over the same cell without it, so that a positive value means attraction. The defect is defined by the atoms added and removed, and may take any shape. The main value has the Fermi level at the middle of each method's own gap, and on each side the charge that HSE06 makes stable there, among those found. The cores' own bands keep their filling.", "cell": "A periodic cell of 560 atoms, 15.4 Å long along the line, has two straight dislocations of opposite sign. Each lies 19 Å from the nearest other, and the cell was strained to cancel its mean stress, except along the line. One dislocation takes the defect.", "method": "Plane-wave PAW DFT in our DFT code, at 0 K, with no vibrations or spin–orbit coupling. Every run has a cutoff of 330 eV (the middle of its fade, and below the program's default for many elements) and Gaussian smearing of 0.01 eV. r²SCAN relaxed the structures, at its own lattice. The values in HSE06 and a dielectric-dependent r²SCAN hybrid (8.5% exact exchange, which is 1/ε∞ in r²SCAN) are single points on those. Each supercell's energy follows our DFT code's search for lower electronic states, magnetic ones included. The reference is a perfect supercell of 576 atoms with the same length along the line. Forces are under 0.02 eV/Å, at the k-point (¼, ¼, ¼). Charged cells have Kumagai and Oba's correction, with r²SCAN's static permittivity (a mean of 11.7), and the two cells are aligned by the potential at the atoms farthest from the cores. A charge counts only where our own test finds its carriers bound to the defect, and not spread through the cell or along a core. A carrier that only a hybrid's own relaxation would trap is missed.", "search": "At the core the learned potential PET-OMat made 96 relaxations, from unlike hollows and other places and from random leaps. At each charge of the main search another learned potential relaxed 76 starts. In 48 more in all, the interstitial had changed places with a near atom. DFT relaxed 8 structures: the lowest of those, and at other charges its own lowest. The perfect crystal was searched likewise, with 4 in DFT.", "known_errors": "This kind of calculation missed its small check against measurements. In Si, r²SCAN binds neutral O 44% and neutral B 90% more strongly than measured, and neutral Au 53% more weakly, though measurements average over sites. A weaker check of sites, mostly against images of nitride alloys, passed with 9 of 10: in eight cases in GaN, AlN and diamond (four from one experiment) r²SCAN puts the solute on the observed side of the core, as its size alone would, and in GaN it picks the dislocation that gathers more Al, but not the one that gathers more Mg. Binding energies in other hosts, and the charge levels, are unchecked. In 15 repeats, a cell with 1.8 times the atoms changed r²SCAN's binding by 0.025 eV (3%) on average, and by up to 0.08 eV (20%) for a charged dopant in GaAs. In 5, a longer line changed it by 0.016 eV (1%) on average. In 29 random cases, two searches from different seeds, one twice as wide and neither with exchanges of atoms, gave main values within 0.05 eV in 25. For a vacancy and an interstitial in SiC they differed by 0.6 and 0.7 eV (19 and 66%). In 6 cases the energy at some charge differed by over 0.1 eV, so the other charges and the levels are less sure. On 67 bindings in 14 semiconductors, r²SCAN in VASP differed by 0.024 eV (2%) on average, and at most by 0.18 eV (43%), for Cu in InP. That leaves out five in which VASP ended in another spin state, and those in which it gave no value. In 58 tests of r²SCAN, PBEsol and RPBE on small cells, these settings gave forces within 0.5% of those at 600 eV with the default cores.", "doubts": ["Some of these results are doubtful; see the notes after them."], "charge": {"at_the_core": 0, "in_the_perfect_crystal": 0}, "binding_energy_eV": {"r²SCAN": 0.41, "HSE06": 0.42, "dielectric-dependent r²SCAN hybrid": 0.42}, "by_charge": {"+2": {"r²SCAN at the core": "leaves holes in a band", "r²SCAN in the perfect crystal": "leaves holes in a band"}, "0": {"r²SCAN at the core": "6 Si at 2.27–2.72 Å, 0.0 μB", "r²SCAN in the perfect crystal": "6 Si at 2.29–2.36 Å, 0.0 μB"}, "−2": {"r²SCAN at the core": "leaves electrons in a band", "r²SCAN in the perfect crystal": "not calculated"}}, "charge_levels": {"about": "Transitions between the charges that count, in eV above the perfect crystal's valence edge, so with no shallow, hydrogen-like ones. HSE06 has only the charges that r²SCAN makes stable in or near its gap, at the core or in the crystal. The core's are given only within the window in which the clean core stays neutral, as judged by the clean array's bands and by opening a bond to trap two carriers.", "r²SCAN": {"crystal's_gap": 0.77, "in_the_perfect_crystal": "none found", "window": [0.21, 0.54], "at_the_core": "none found", "binding_eV_with_the_Fermi_level_at_the_window's_ends": [0.41, 0.41]}, "HSE06": {"crystal's_gap": 1.15, "in_the_perfect_crystal": "none found", "window": [0.23, 0.93], "at_the_core": "none found", "binding_eV_with_the_Fermi_level_at_the_window's_ends": [0.42, 0.42]}}, "structures_in_r²SCAN": {"about": "Of the main states. Atoms are given in Å from the guest, with z along the line, and at the core y normal to {001}. The crystal's nearest neighbours are 2.36 Å apart. An interstitial's clean site is the six nearest atoms of the clean cell. A Löwdin charge depends on its basis, and suits only a comparison of the two places.", "clean_core": {"period_ang": 3.85, "in_7.70_ang_of_line": {"rings_of_3_4_5_or_7_atoms": {"5": 4, "7": 4}, "atoms_without_their_four_usual_neighbours": {}}, "shortest_and_longest_bonds_ang": {"Si–Si": [2.27, 2.56]}, "least_and_greatest_bond_angle_deg": [96, 129]}, "at_the_core": {"ang_from_the_core's_middle": 2.7, "side": "away from the extra half-plane (stretched)", "clean_site's_Voronoi_volume_percent_over_the_crystal's": 12.8, "electron's_potential_energy_at_the_clean_site_over_the_far_atoms'_eV": -0.47, "nearest_atoms": "6 Si at 2.27–2.72 Å", "host_atoms_that_moved_over_0.3_bonds": 0, "Lowdin_charge_e": 0.48, "moment_added_to_the_cell_muB": 0.0, "atoms": ["Ni 0.00 0.00 0.00", "Si -1.08 -0.58 1.91", "Si -1.08 -0.58 -1.91", "Si -0.97 -2.11 0.00", "Si 1.39 0.66 1.87", "Si 1.39 0.66 -1.87", "Si 1.79 2.05 0.00", "Si 1.02 -3.52 0.00", "Si 0.26 3.78 0.00", "Si 3.09 -2.21 0.00", "Si 3.25 -0.80 1.91", "Si 3.25 -0.80 -1.92", "Si -3.28 0.65 1.93", "Si -3.28 0.65 -1.93", "Si -3.62 2.00 0.00"]}, "in_the_perfect_crystal": {"nearest_atoms": "6 Si at 2.29–2.36 Å", "host_atoms_that_moved_over_0.3_bonds": 0, "Lowdin_charge_e": 0.51, "moment_added_to_the_cell_muB": 0.0, "relaxation_volume_from_the_cell's_pressure_ang3": 4.3, "atoms": ["Ni 0.00 0.00 0.00", "Si -0.86 2.12 0.00", "Si 0.28 -1.11 1.98", "Si 0.28 -1.11 -1.98", "Si 1.42 -1.88 0.00", "Si 0.30 1.30 1.94", "Si 0.30 1.30 -1.94", "Si -3.03 -1.07 0.00", "Si -1.95 -1.88 1.94", "Si -3.07 1.29 0.00", "Si -1.95 -1.88 -1.94", "Si 2.52 2.07 1.93", "Si 2.52 2.07 -1.93", "Si 3.64 -1.08 0.00", "Si 3.62 1.28 0.00"]}}, "notes_on_the_results": {"doubts": ["So whatever happens over about 5 Å from a core may owe more to the cell than to a lone dislocation."]}, "run_times": ["r²SCAN relaxation of the host alone in the dipole's cell, with a search for lower electronic states, in our DFT code (560 atoms): 302 s on 32 vCPUs (AMD EPYC).", "a search of a defect's sites and shapes, with the learned potential PET-OMat, 2 runs (560 to 576 atoms): 174 to 188 s each on 16 vCPUs (AMD EPYC, Intel Xeon).", "r²SCAN relaxation of the defect in the dipole's cell, with a search for lower electronic states, in our DFT code, 8 runs (561 atoms): 611 to 1,092 s each on 32 vCPUs (AMD EPYC).", "relaxations with a learned potential, and not DFT, 8 runs (561 to 577 atoms): 5 to 20 s each on one shared H100.", "HSE06 single point of the defect in the dipole's cell, with a search for lower electronic states, in our DFT code (561 atoms): 56 s on one H200.", "HSE06 single point of the host alone in the dipole's cell, with a search for lower electronic states, in our DFT code (560 atoms): 49 s on one H100.", "r²SCAN relaxation of carriers that the clean core traps, in the dipole's cell, with a search for lower electronic states, in our DFT code, 2 runs (560 atoms): 529 to 591 s each on 32 vCPUs (AMD EPYC).", "dielectric-dependent r²SCAN hybrid single point of the defect in the dipole's cell, with a search for lower electronic states, in our DFT code (561 atoms): 69 s on one H200.", "dielectric-dependent r²SCAN hybrid single point of the host alone in the dipole's cell, with a search for lower electronic states, in our DFT code (560 atoms): 56 s on one H200.", "r²SCAN relaxation of the host alone in the perfect supercell, with a search for lower electronic states, in our DFT code (576 atoms): 321 s on 32 vCPUs (AMD EPYC).", "r²SCAN relaxation of the defect in the perfect supercell, with a search for lower electronic states, in our DFT code, 4 runs (577 atoms): 494 to 1,187 s each on 32 vCPUs (AMD EPYC).", "HSE06 single point of the defect in the perfect supercell, with a search for lower electronic states, in our DFT code (577 atoms): 60 s on one H200.", "HSE06 single point of the host alone in the perfect supercell, with a search for lower electronic states, in our DFT code (576 atoms): 47 s on one H100.", "dielectric-dependent r²SCAN hybrid single point of the defect in the perfect supercell, with a search for lower electronic states, in our DFT code (577 atoms): 72 s on one H200.", "dielectric-dependent r²SCAN hybrid single point of the host alone in the perfect supercell, with a search for lower electronic states, in our DFT code (576 atoms): 56 s on one H200.", "HSE06 single point of the defect in the dipole's cell, with a search for lower electronic states, in our DFT code (561 atoms): 61 s on one H100."]}